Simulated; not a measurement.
{"formula": "SrAgBiF6", "space_group": "P4_2nm", "property": "Bader charges", "method": {"name": "r²SCAN, with Bader's analysis of the density", "program": "our DFT code", "known_error": "In our tests on over 100 crystals, our DFT code's and VASP's mean charges of an element differed by 0.01 e in the median, and by about 0.3 e at most, in perchlorates, where our DFT code's match a calculation with all the electrons."}, "notes": ["A Bader charge is not an oxidation state: in a salt it's usually smaller, and in an alloy it also counts how the atoms share the space.", "Our own script averages the atoms' charges, and gives any maximum of the density on a bond between two like atoms of a non-metal or metalloid to those atoms.", "The values leave out spin–orbit coupling.", "The remaining notes are on the crystal's structure and ground state.", "r²SCAN puts Cu's and Ag's filled d levels too high, so such a compound's gap is typically 1 to 2 eV too narrow, and can close.", "With spin–orbit coupling a gap in r²SCAN is usually too narrow, so it needn't be nearer the real one than the gap without."], "values": {"mean_charges_e": {"Ag": 0.8, "Sr": 1.73, "Bi": 2.25, "F": -0.8}, "mean_basin_volumes_Å3": {"Ag": 21.7, "Sr": 17.8, "Bi": 18.2, "F": 18.0}}, "structure": {"cell": {"a": 5.406, "c": 11.425}, "sites": [["Ag", "2a", 0, 0, 0], ["Sr", "2a", 0, 0, 0.3338], ["Bi", "2a", 0, 0, 0.664], ["F", "4c", 0.1889, 0.1889, 0.5061], ["F", "4c", 0.1871, 0.1871, 0.8155], ["F", "4c", 0.2047, 0.2047, 0.1731]], "relaxed_in": "r²SCAN", "starting_structure": "a calculated one from the Alexandria database"}, "ground_state": {"method": "r²SCAN", "program": "our DFT code", "energy_above_hull_meV_per_atom": 107, "magnetic_order": "none"}, "run_times": {"this_property": ["Our DFT code, r²SCAN single point with Bader charges (18 atoms, 128 k-points): 26 s on 4 vCPUs (AMD EPYC)."]}}